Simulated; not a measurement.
{"formula": "SrEuNiWO6", "space_group": "F-43m", "property": "magnetic ground state among collinear orders", "method": {"name": "r²SCAN+U (U = 2.4 eV on Ni and 3 eV on W)", "program": "dft", "known_error": "On oxides and halides with a U in our tests, it told rightly whether a magnet has a net moment or is an antiferromagnet in 158 of 184, missed measured ordered moments by 0.3 μB on average, and gave an order to 10 of 11 that really have none. Its competing phases and elements may have used any of our builds. Put on one zero, their energies agreed within 0.13 meV per atom in nine of ten, but about one magnetic run in fifty ended in another state."}, "notes": ["The moments are spins alone, and a site's is that within a sphere whose radius is about 0.4 of its atom's shortest bond.", "The values with spin–orbit coupling rest on a further run, with no atom moved and the spins started along c. All the others leave it out.", "r²SCAN can make the volume of a compound of divalent Eu 5% too small.", "r²SCAN puts europium's filled 4f states too high, so the real gap may be much wider than r²SCAN's.", "With spin–orbit coupling a gap in r²SCAN+U is usually too narrow, so it needn't be nearer the real one than the gap without."], "caution": "Some of these results are doubtful; see the notes after them.", "structure": {"cell": {"a": 7.888}, "sites": [["Sr", "4a", 0, 0, 0], ["Eu", "4b", 0.5, 0.5, 0.5], ["Ni", "4c", 0.25, 0.25, 0.25], ["W", "4d", 0.75, 0.75, 0.75], ["O", "24g", 0.5073, 0.25, 0.25]], "relaxed_in": "r²SCAN+U (U = 2.4 eV on Ni and 3 eV on W)", "starting_structure": "a calculated one from the Alexandria database"}, "values": {"magnetic_order": "antiferromagnetic", "kind_of_order_is_decided_in_this_method": true, "net_moment_μB_per_formula_unit": 0.0, "site_moments_μB": {"Eu": [6.77, -6.77], "Ni": [1.71, -1.71], "W": [0.03, -0.03], "O": [0.04, -0.04]}, "with_spin_orbit": {"sizes_of_spin_moments_μB": {"Eu": 6.74, "Ni": 1.7}}, "without_it_on_the_same_k_points": {"sizes_of_spin_moments_μB": {"Eu": 6.77, "Ni": 1.71}}, "list_of_orders": [{"order": "the ground state's order (spins opposed in half of the Ni–Ni pairs at 5.58 Å, half of the Eu–Eu pairs at 5.58 Å and 3/4 of the Eu–Ni pairs at 3.42 Å)", "energy_meV_per_magnetic_atom": -4.6}, {"order": "spins opposed in half of the Ni–Ni pairs at 5.58 Å, half of the Eu–Eu pairs at 5.58 Å and 1/4 of the Eu–Ni pairs at 3.42 Å", "energy_meV_per_magnetic_atom": -4.6}, {"order": "spins opposed in half of the Ni–Ni pairs at 5.58 Å, none of the Eu–Eu pairs at 5.58 Å and 1/4 of the Eu–Ni pairs at 3.42 Å", "energy_meV_per_magnetic_atom": 0.0}, {"order": "parallel spins", "energy_meV_per_magnetic_atom": 0}, {"order": "Eu opposed to Ni (spins opposed in none of the Ni–Ni pairs at 5.58 Å, none of the Eu–Eu pairs at 5.58 Å and all of the Eu–Ni pairs at 3.42 Å)", "energy_meV_per_magnetic_atom": 1.1}]}, "ground_state": {"method": "r²SCAN+U", "program": "dft", "energy_above_hull_meV_per_atom": 45}, "notes_on_the_results": {"notes": ["By their coarse meshes of k-points, the list's energies can be several meV off.", "The lowest calculated mixture of competing phases rests on the fitted energy of Ni, with which that metal's compounds are usually off by 0.1 eV for each of its atoms, and seldom by over 0.3. Alloys and other metal-rich compounds of Ni are left out in r²SCAN+U, and one of them might lower the mixture.", "Going by its formulas, the lowest mixture of competing phases holds more trivalent Eu than the crystal does. r²SCAN binds that ion too weakly, and so puts the crystal too low against that mixture.", "Ni spins are opposed in half of the Ni–Ni pairs at 5.58 Å and in all at 7.89 Å. Eu spins are opposed in half of the Eu–Eu pairs at 5.58 Å and in all at 7.89 Å. The spins form (111) layers 1.1 to 3.4 Å apart, two up and two down.", "This is the lowest state found from six collinear starts. The list's distances and energies, per Eu or Ni atom, are from rougher runs with fewer k-points, on the structure relaxed from parallel spins. With the full k-points, and relaxed only where that promised a gain, this state lies 4.7 meV per Eu or Ni atom below parallel spins. Relaxing this order promised next to no gain, so its structure is the one to which the parallel start relaxed. The list leaves out further states, from +3.4 up."]}}